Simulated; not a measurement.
{"formula": "Pr2USe5", "space_group": "Pnma", "property": "effective masses", "method": {"name": "r²SCAN+rVV10 without spin–orbit coupling or phonons, as the bare bands' conductivity masses, averaged over each edge's carriers at 300 K", "program": "Our DFT code and BoltzTraP2 26.3.1", "known_error": "We have no test on magnets or on f bands, whose masses depend strongly on the functional."}, "notes": ["A carrier's mass is the harmonic mean over directions.", "The distance to the next band is the least at one k-point, among the states within 0.1 eV of the edge.", "Real 4f levels, which are left out, can lie within the gap, and then take the place of a band edge.", "The moments are held in their order, which a real crystal may have lost at 300 K. Another order, even of nearly the same energy, can halve or double a heavy mass.", "Values are capped at 50 mₑ. A heavier mass is only rough, and the interpolation's noise can make it far too light.", "In reality an actinide's 5f bands are much changed by spin–orbit coupling and by correlation, which are left out, so the figures for any edge that is made of them are only a rough guide.", "The remaining notes are on the crystal's structure and ground state.", "Pr is calculated as trivalent, with its 4f electrons held in the core, so their moment and levels are left out. Its PAW file is pslibrary's, regenerated with an added f projector that was set by agreement with VASP.", "A partly filled 5f shell has several states in r²SCAN, and a calculation can end in one that is up to 0.1 eV per atom above the lowest, with another gap and another ranking of the magnetic orders.", "The ground state's moments on uranium are the spins alone, without the orbital moments that spin–orbit coupling brings. The real moments on uranium, and their order, may be quite different, or they may vanish.", "r²SCAN puts the filled 5f levels of uranium too high and the empty ones too low, so the real gap may be much wider than r²SCAN's.", "r²SCAN+rVV10 can choose the wrong magnetic order, or give one to a crystal that really has none."], "caution": "Some of these results are doubtful; see the notes after them.", "structure": {"cell": {"a": 12.394, "b": 8.493, "c": 7.883}, "sites": [["Pr", "8d", 0.1775, 0.0006, 0.0249], ["U", "4c", 0.4895, 0.25, 0.0752], ["Se", "4c", 0.2147, 0.25, 0.3043], ["Se", "4c", 0.3152, 0.25, 0.8304], ["Se", "4c", 0.4993, 0.25, 0.4575], ["Se", "8d", 0.094, 0.0437, 0.6647]], "relaxed_in": "r²SCAN+rVV10", "starting_structure": "a calculated one from the Materials Project"}, "values": {"electron_mass_mₑ": 1.4, "electron_masses_by_direction_mₑ": {"along b": 0.95, "along a": 1.5, "along c": 2.1}, "electron_density_of_states_mass_mₑ": 1.1, "effective_density_of_conduction_states_at_300_K_per_cm3": 3e+19, "conduction_bottom_at": "Γ", "distance_to_the_next_conduction_band_of_its_spin_eV": 0.28, "hole_mass_mₑ": 1.9, "hole_masses_by_direction_mₑ": {"along b": 0.74, "along c": 4.5, "along a": "over 50"}, "hole_density_of_states_mass_mₑ": 2.8, "effective_density_of_valence_states_at_300_K_per_cm3": 1.1e+20, "valence_top_at": "Γ", "distance_to_the_next_valence_band_of_its_spin_eV": 0.21}, "ground_state": {"method": "r²SCAN+rVV10", "program": "our DFT code", "energy_above_hull_meV_per_atom": 0, "magnetic_order_without_4f_moments": "antiferromagnetic", "kind_of_order_is_decided_in_this_method": false}, "notes_on_the_results": {"notes": ["Holes, whose edge lies at Γ: 0.74 mₑ along b, 4.53 along c and 360 along a, with a harmonic mean of 1.89. Their density-of-states mass, with all bands and valleys, is 2.75 mₑ. At the edge's own wavevector, the next band of its spin lies 0.31 eV lower. Among the states within 0.1 eV of the edge, that vertical distance falls to about 0.21 eV.", "The gap of these bands, 0.32 eV, is well under HSE06's, 1.43, so their edges may be other states than the real ones, or have other shapes.", "The remaining notes are on the crystal's structure and ground state.", "The magnetic order is undecided, since the lowest states are too close to rank with confidence.", "The gap depends on the order: in r²SCAN+rVV10 and on the same k-points, another state, with a net moment of 2.0 μB per formula unit, has a gap that is 0.09 eV narrower.", "A further run in VASP shows that spin–orbit coupling may open, close or invert a gap in the ground state."]}, "run_times": {"this_property": ["Our DFT code, r²SCAN+rVV10 single point with band energies, 5 runs (32 atoms, 75 k-points, spin-polarised): from 1.9 min (bands at 26 k-points) to 6.3 min (bands at 320 k-points) on 16 vCPUs (AMD EPYC), summing to 21 min.", "BoltzTraP2, band interpolation and Boltzmann transport (32 atoms, 18 bands, 370 irreducible k-points): 5 s on 4 vCPUs (AMD EPYC).", "Together these used 5.5 vCPU-hours."]}}